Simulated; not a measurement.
{"formula": "Cs2K3NaCl6", "space_group": "C2/m", "property": "refractive index and optical absorption", "method": {"name": "r²SCAN+rVV10 by independent particles, moved to HSE06's gap, without excitons, local fields, phonons or spin–orbit coupling", "program": "dft", "known_error": "In our tests on 54 crystals with direct gaps over 1.2 eV, it missed the refractive index measured below the gap by 3% on average, while Abbe numbers were about a quarter too high, and absorption near the edge was often only half the measured."}, "notes": ["The onsets rest on HSE06's gap, which is too narrow in such halides, and leave out excitons, which lower a real edge and so take back part of that error. In our tests on five, that gap lay from 1.5 eV under the measured edge of absorption to 0.3 above it.", "The remaining notes are on the crystal's structure and ground state.", "The gap of a halide in r²SCAN+rVV10 is typically 25 to 35% too narrow, by our tests."], "structure": {"cell": {"a": 7.938, "b": 13.611, "c": 7.734, "beta": 109.9}, "sites": [["Cs", "4g", 0, 0.167, 0], ["K", "2c", 0, 0, 0.5], ["K", "4h", 0, 0.3308, 0.5], ["Na", "2b", 0, 0.5, 0], ["Cl", "4i", 0.2957, 0, 0.2456], ["Cl", "8j", 0.2414, 0.3481, 0.2653]], "relaxed_in": "r²SCAN+rVV10", "starting_structure": "a calculated one from the Alexandria database"}, "values": {"refractive_index_at_long_wavelengths": 1.57, "electronic_permittivity": 2.46, "refractive_index_at_589_nm": 1.59, "birefringence_at_long_wavelengths": 0.002, "birefringence_at_589_nm": 0.002, "abbe_number": 48, "onset_of_direct_absorption_at_1_per_μm_eV": 6.3, "onset_above_band_gap_eV": 0.05, "onset_of_direct_absorption_at_10_per_μm_eV": 7.08, "direct_absorption_at_589_nm_per_μm": 0, "efficiency_of_an_ideal_solar_cell_0.5_μm_thick_by_direct_absorption_percent": 0.0}, "ground_state": {"method": "r²SCAN+rVV10", "program": "dft", "energy_above_hull_meV_per_atom": 58, "magnetic_order": "none"}, "notes_on_the_results": {"notes": ["Every transition is moved up by 0.79 eV, which makes the least direct gap 6.26 eV, as in HSE06. That is also its band gap, to within 0.02 eV.", "The transition across r²SCAN+rVV10's least direct gap, at Γ, is allowed: its Kane energy 2|p|²/m is 1.82 eV, as a mean over polarisations. Another strong transition lies only 0.05 eV higher, and isn't counted.", "The polarisations' onsets lie close together: their spread, from where one reaches 1 per μm to where all do, is 0.06 eV.", "Up to 13 eV, the mean ε₂, smoothed by 0.1 eV, has peaks of 2.9 at 9.2 eV and 3.7 at 11.1 eV."]}, "run_times": {"this_property": ["HSE06 single point with band energies (12 atoms, 18 k-points, bands at 5 k-points): 17 s on 16 vCPUs (Intel Xeon).", "r²SCAN+rVV10 single point with independent-particle optics (12 atoms, 48 k-points, 116 bands, k·p interpolation between the k-points): 74 s on 4 vCPUs (Intel Xeon).", "r²SCAN+rVV10 single point with independent-particle optics (12 atoms, 48 k-points, 1 k-point for the optics, 37 empty bands): 47 s on 4 vCPUs (Intel Xeon).", "Together these used 13 vCPU-minutes."]}}